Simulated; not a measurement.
{"formula": "SrMo2Ge2C", "space_group": "P4/mmm", "property": "electric field gradients and quadrupole couplings", "method": {"name": "r²SCAN", "program": "dft", "known_error": "In our tests on 74 crystals, 83 quadrupole couplings of various elements lay typically 10% from the measured ones, and within 25% four times in five, though small ones can be far off."}, "notes": ["The gradients are for atoms at rest. Vzz is the tensor's principal value of largest size. A coupling is the size of eQVzz/h, for the isotope's tabulated quadrupole moment Q (Stone, IAEA, INDC(NDS)-0833, 2021)."], "caution": "Some of these results are doubtful; see the notes after them.", "structure": {"cell": {"a": 4.224, "c": 5.798}, "sites": [["Sr", "1a", 0, 0, 0], ["Mo", "2e", 0, 0.5, 0.5], ["Ge", "2h", 0.5, 0.5, 0.2229], ["C", "1b", 0, 0, 0.5]], "relaxed_in": "r²SCAN", "starting_structure": "a calculated one from the Alexandria database"}, "values": {"sites": {"Sr": {"Vzz_1e21_V_per_m2": -4.75, "asymmetry": 0.0, "isotope": "87Sr", "quadrupole_coupling_size_MHz": 35.0, "highest_NQR_line_MHz": 5.83}, "Mo": {"Vzz_1e21_V_per_m2": 17.4, "asymmetry": 0.68, "isotope": "95Mo", "quadrupole_coupling_size_MHz": 9.24, "highest_NQR_line_MHz": 2.58}, "Ge": {"Vzz_1e21_V_per_m2": 3.92, "asymmetry": 0.0, "Vzz_axis": "along c (towards a neighbouring Ge)", "isotope": "73Ge", "quadrupole_coupling_size_MHz": 18.6, "highest_NQR_line_MHz": 3.09}, "C": {"Vzz_1e21_V_per_m2": 2.79, "asymmetry": 0.0}}}, "ground_state": {"method": "r²SCAN", "program": "dft", "energy_above_hull_meV_per_atom": 74, "magnetic_order": "none"}, "notes_on_the_results": {"notes": ["By Löwdin's projections, Ge's p orbital along the axis of Vzz holds 0.87 electrons, and the two across it 0.99 each on average. These counts move charge from anions to cations, so they compare only between sites with like neighbours, and to about 0.03 electron. In our tests an imbalance of under 0.2 electron followed the gradient poorly.", "At Sr, Mo and C, a coarser mesh of k-points may change the gradient by up to a quarter, or by 0.04 × 10²¹ V/m² where it is small."]}, "run_times": {"this_property": ["r²SCAN single point with electric field gradients (6 atoms, 3,872 k-points): 7 s on 16 vCPUs (AMD EPYC).", "r²SCAN single point with electric field gradients (6 atoms, 1,792 k-points): 17 s on 4 vCPUs (AMD EPYC).", "r²SCAN single point (6 atoms, 864 k-points): 16 s on 4 vCPUs (AMD EPYC).", "Together these used 4.1 vCPU-minutes."]}}